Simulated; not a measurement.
{"formula": "Fr4TcO5", "space_group": "I4", "property": "electric field gradients and quadrupole couplings", "method": {"name": "r²SCAN", "program": "dft", "known_error": "In our tests on 74 crystals, none a known magnet or with a U, 83 quadrupole couplings lay typically 10% from the measured ones, but small ones can be far off, and in four salts with nearly degenerate d orbitals Fe's Mössbauer splittings were mostly 1.6 to 3 times too large."}, "notes": ["The gradients are for atoms at rest. Vzz is the tensor's principal value of largest size. A coupling is the size of eQVzz/h, for the isotope's tabulated quadrupole moment Q (Stone, IAEA, INDC(NDS)-0833, 2021). A site's number counts its element's sites in the structure's order.", "We haven't compared a gradient at Fr with measurement, so the known error doesn't cover it.", "The gradients are those of the magnetic state, whose order, uneven filling of the orbitals or slight distortion can give a site a gradient or an asymmetry that the structure's symmetry forbids. Where it makes a site's atoms differ, the largest is given. An NQR line leaves out the hyperfine field of that order, which would split it.", "The values leave out spin–orbit coupling.", "The remaining notes are on the crystal's structure and ground state.", "Nearly all the compounds of Fr from which the hull is built are copies of like elements' compounds, so a missing competing phase is likelier than usual.", "r²SCAN can choose the wrong magnetic order, or give one to a crystal that really has none."], "caution": "Some of these results are doubtful; see the notes after them.", "structure": {"cell": {"a": 8.988, "c": 6.173}, "sites": [["Fr", "8c", 0.1105, 0.3013, 0], ["Tc", "2a", 0, 0, 0.4503], ["O", "2a", 0, 0, 0.1665], ["O", "8c", 0.0662, 0.1922, 0.5325]], "relaxed_in": "r²SCAN", "starting_structure": "a guess, made by putting other elements into another crystal's structure, with its cell estimated from like compounds, by learned potentials and a fit to DFT's volumes"}, "values": {"sites": {"Fr": {"Vzz_1e21_V_per_m2": -32.9, "asymmetry": 0.68}, "Tc": {"Vzz_1e21_V_per_m2": 32.4, "asymmetry": 0.0, "isotope": "99Tc", "quadrupole_coupling_size_MHz": 101, "highest_NQR_line_MHz": 16.8}, "O1": {"Vzz_1e21_V_per_m2": 4.16, "asymmetry": 0.0, "Vzz_axis": "along c (towards a neighbouring Tc)", "isotope": "17O", "quadrupole_coupling_size_MHz": 2.58, "highest_NQR_line_MHz": 0.773}, "O2": {"Vzz_1e21_V_per_m2": -8.91, "asymmetry": 0.87, "Vzz_axis": "at right angles to c", "isotope": "17O", "quadrupole_coupling_size_MHz": 5.52, "highest_NQR_line_MHz": 1.49}}}, "ground_state": {"method": "r²SCAN", "program": "dft", "energy_above_hull_meV_per_atom": 0, "magnetic_order": "ferromagnetic", "kind_of_order_is_decided_in_this_method": false}, "notes_on_the_results": {"notes": ["By Löwdin's projections, O1's p orbital along the axis of Vzz holds 1.53 electrons, and the two across it 1.70 each on average; O2's p orbital along the axis of Vzz holds 1.83 electrons, and the two across it 1.63 each on average. These counts move charge from anions to cations, so they compare only between sites with like neighbours, and to about 0.03 electron. In our tests such counts followed large changes of a gradient, but not always those of about 10%.", "Where the asymmetry is near 1, Vzz's sign and axis say little.", "The remaining notes are on the crystal's structure and ground state.", "The magnetic order is undecided, since the lowest states are too close to rank with confidence.", "The gap depends on the order: in r²SCAN and on the same k-points, another state, with opposed spins and no net moment, has a gap that is 0.08 eV wider.", "Without a U, the gap in r²SCAN of a compound with moments on an open d shell can be several times too narrow."]}, "run_times": {"this_property": ["r²SCAN single point with electric field gradients (10 atoms, 6×6×6 k-mesh, spin-polarised): 37 s on 16 vCPUs (Intel Xeon).", "r²SCAN single point (10 atoms, 6×6×6 k-mesh, spin-polarised): 21 s on 16 vCPUs (AMD EPYC).", "Together these used 15 vCPU-minutes."]}}